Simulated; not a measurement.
{"formula": "Mn3IrSi", "space_group": "P2_13", "property": "orbital make-up of the electronic states", "method": {"name": "r²SCAN, with Löwdin's projections of the states", "program": "our DFT code", "known_error": "In our tests on 61 crystals, our DFT code and VASP agreed within 0.05 eV on a centre and 1 point on a share nine times in ten, but another choice of orbitals often changes a share by 10 to 60% of itself, and typically moves a centre by 0.1 eV, or by 0.3 for an early metal's d and 0.7 for a metal's p."}, "notes": ["Our DFT code projects the states on free atoms' orbitals, made orthogonal by Löwdin's method, and our own script averages over energy, so counts and shares are approximate.", "A shell's centre is the mean energy of the middle 80% of its filled states, over all its element's atoms, and its marks are the means around their 10% and 90% points. Its count includes its share of the bonds, so a formally empty shell has one too.", "Energies are from the Fermi level, and states are counted down to −12 eV, or −17 for Si 3p. A shell may have gaps between its marks, so its centre is a mean and needn't be a level. Weight in a distant band can pull a mark far out, and the centre too.", "Densities of states are of both spins, and are converged to about 5%, except beside narrow peaks and in dips. Those at the Fermi level are averaged over about 0.1 eV, so beside a steep edge they take in its tail.", "The rest of the states lies in shells that aren't named, such as most elements' outer s, or in no orbital, as between the atoms. Most metals' empty p shells aren't projected on, so their neighbours' counts and shares take in part of that weight.", "These states are calculated without spin–orbit coupling, which would split Ir 5d.", "The remaining notes are on the crystal's structure and ground state.", "r²SCAN can give a metal moments that are too large, or that the real one lacks, and can choose the wrong order.", "r²SCAN's large moments on Mn made several metals' volumes over 5% too large in our tests."], "caution": "The crystal's structure or ground state is in some doubt; see the notes after the results.", "values": {"filled_shells": {"Mn 3d": {"electrons_per_atom": 5.6, "centre_eV": -3.2, "lower_mark_eV": -5.0, "upper_mark_eV": -1.2}, "Ir 5d": {"electrons_per_atom": 8.2, "centre_eV": -3.85, "lower_mark_eV": -6.1, "upper_mark_eV": -1.6}, "Si 3p": {"electrons_per_atom": 3.3, "centre_eV": -4.73, "lower_mark_eV": -7.1, "upper_mark_eV": -1.2}}, "states_at_the_fermi_level_per_eV_per_atom": 0.43, "mean_states_per_eV_per_atom_in_ranges_from_the_fermi_level": {"−1.5 to 0 eV": 0.52, "−0.3 to 0 eV": 0.35, "0 to 0.3 eV": 0.48, "0 to 1.5 eV": 0.78}, "shares_at_the_fermi_level_percent": {"Mn 3d": 60, "Ir 5d": 10, "Si 3p": 8, "the rest": 22}, "states_at_the_fermi_level_per_eV_per_atom_of_its_element": {"Mn 3d": 0.43, "Ir 5d": 0.22, "Si 3p": 0.16}}, "structure": {"cell": {"a": 6.526}, "sites": [["Mn", "12b", 0.0439, 0.1308, 0.7946], ["Ir", "4a", 0.5671, 0.5671, 0.5671], ["Si", "4a", 0.1863, 0.1863, 0.1863]], "relaxed_in": "r²SCAN", "starting_structure": "a calculated one from the Materials Project"}, "ground_state": {"method": "r²SCAN", "program": "our DFT code", "energy_above_hull_meV_per_atom": 0, "magnetic_order": "ferrimagnetic", "kind_of_order_is_decided_in_this_method": false}, "notes_on_the_results": {"notes": ["Within 1.5 eV of the Fermi level the density of states, per eV and atom and averaged over about 0.1 eV, is highest (1.11) at the upper end of that range. Within 1.5 eV of the Fermi level it is lowest (0.36) at −0.20 eV.", "The remaining notes are on the crystal's structure and ground state.", "The magnetic order is undecided, since the lowest states are too close to rank with confidence.", "A non-collinear magnetic order, of which none was calculated, is likely to be lower.", "In its magnetic order, a distortion strains the crystal by up to 1.6% and shifts atoms by up to 0.07 Å, which is averaged out in the structure that is given."]}, "run_times": {"this_property": ["Our DFT code, r²SCAN single point with density of states (20 atoms, 6×6×6 k-mesh, 10×10×10 k-mesh for the density of states, spin-polarised): 6.1 min on 16 vCPUs (AMD EPYC)."]}}